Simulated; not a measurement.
{"formula": "AgHg2PdF8", "space_group": "P2/m", "property": "refractive index and optical absorption", "method": {"name": "r²SCAN by independent particles, moved to HSE06's gap, without excitons, local fields, phonons or spin–orbit coupling", "program": "dft", "known_error": "We have no test on magnets, and in our tests on 54 other crystals with direct gaps over 1.2 eV, it missed the refractive index measured below the gap by 3% on average."}, "notes": ["Spin–orbit coupling, which is left out, may change the gap and this spectrum.", "The onsets share the error of HSE06's gap. In our one test on a magnet of a 4d or 5d metal HSE06's gap was about 2 eV wider than the measured one, and in 44 magnetic insulators of 3d metals it missed by 0.7 eV on average.", "The remaining notes are on the crystal's structure and ground state.", "r²SCAN can choose the wrong magnetic order, or give one to a crystal that really has none."], "caution": "Some of these results are doubtful; see the notes after them.", "structure": {"cell": {"a": 4.886, "b": 7.167, "c": 5.236, "beta": 90.73}, "sites": [["Ag", "1a", 0, 0, 0], ["Hg", "2l", 0.5, 0.2513, 0.5], ["Pd", "1b", 0, 0.5, 0], ["F", "2m", 0.3826, 0, 0.2632], ["F", "2n", 0.3602, 0.5, 0.2558], ["F", "4o", 0.1219, 0.2948, 0.778]], "relaxed_in": "r²SCAN", "starting_structure": "a calculated one from the Alexandria database"}, "values": {"refractive_index_at_long_wavelengths": 1.91, "electronic_permittivity": 3.65, "refractive_index_at_589_nm": 2.24, "refractive_index_at_589_nm_by_polarisation": {"at 38° from c": 2.1, "at 39° from a": 2.21, "along b": 2.41}, "birefringence_at_long_wavelengths": 0.169, "birefringence_at_589_nm": 0.309, "abbe_number": null, "onset_of_direct_absorption_at_1_per_μm_eV": 1.92, "onset_above_band_gap_eV": 0.03, "onset_of_direct_absorption_at_10_per_μm_eV": 2.27, "direct_absorption_at_589_nm_per_μm": 3.9, "efficiency_of_an_ideal_solar_cell_0.5_μm_thick_by_direct_absorption_percent": 23.6}, "ground_state": {"method": "r²SCAN", "program": "dft", "energy_above_hull_meV_per_atom": 51, "magnetic_order": "antiferromagnetic"}, "notes_on_the_results": {"notes": ["Every transition is moved up by 1.30 eV, which makes the least direct gap 1.92 eV, as in HSE06. The band gap in HSE06 is 1.89 eV, and without phonons nothing is absorbed between the two.", "The transition across r²SCAN's least direct gap is weak: its Kane energy 2|p|²/m is 0.04 eV, as a mean over polarisations. No transition at that point up to 3.0 eV higher has a mean Kane energy of 1 eV.", "Some polarisation reaches 1 per μm at 1.92 eV, and at 2.11 eV all of them do, a spread of 0.20 eV. The first polarisation lies at 32° from a and the last along b, 90° apart.", "Up to 9 eV, the mean ε₂, smoothed by 0.1 eV, has peaks of 1.5 at 2.3 eV, 2.5 at 2.8 eV, 2.1 at 4.7 eV and 2.7 at 6.5 eV.", "Light of 589 nm lies above the direct gap, so the index there is the real part of a complex one, which we haven't tested and which can change fast with the wavelength. The mean index doesn't rise from 656 nm to 486, where it is 2.17 and 2.06, so it has no Abbe number.", "Sunlight (AM1.5G) offers 17.2 mA/cm² above the band gap of 1.89 eV, of which a film 500 nm thick on a mirror, with no reflection at its front, absorbs 16.1. With only the radiative loss of a perfect absorber with that gap, a film's efficiency would be 23.6%. That is as uncertain as the absorption near the edge.", "The shift exceeds the gap that it corrects, so the strength of the absorption near the edge is uncertain. Where that absorption is strong, the index is uncertain too, even at long wavelengths. In a magnet one shift for all transitions is crude, and those within an ion's own shell, which colour many such crystals, are missing. If p, d or f levels of Hg form a band edge, spin–orbit coupling mixes them, which can brighten a weak or forbidden transition, though not one that parity forbids, and can shrink the spread between polarisations.", "The remaining notes are on the crystal's structure and ground state.", "The crystal's relaxation moved far from the starting structure.", "Without a U, the gap in r²SCAN of a compound with moments on an open d shell can be several times too narrow."]}, "run_times": {"this_property": ["HSE06 single point with band energies (24 atoms, 24 k-points, bands at 4 k-points, spin-polarised): 44 s on 16 vCPUs (AMD EPYC).", "r²SCAN single point with independent-particle optics (24 atoms, 108 k-points, 220 bands, k·p interpolation between the k-points, spin-polarised): 1.8 min on 16 vCPUs (Intel Xeon).", "r²SCAN single point with independent-particle optics (24 atoms, 108 k-points, 1 k-point for the optics, 42 empty bands, spin-polarised): 57 s on 16 vCPUs (Intel Xeon).", "Together these used 56 vCPU-minutes."]}}